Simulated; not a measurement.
{"formula": "CaRh2B2", "space_group": "Fddd", "property": "shifts of the vibrations at Γ with pressure", "method": {"name": "harmonic modes at Γ, from force constants by perturbation theory in r²SCAN, in cells with 2% less and more volume, with the shape and atoms relaxed", "program": "The DFT code, with our own scripts for the modes and their slopes", "known_error": "In our only test on a metal, Sb, the slope was nearly twice the measured one, while in 14 insulators without moments, half of 62 measured slopes, all under 10 cm⁻¹ per GPa, were met within 0.4."}, "notes": ["A Grüneisen parameter is −d ln ν/d ln V, and a slope is that times the frequency over the bulk modulus, both at zero pressure and 0 K.", "In our tests, two codes' Grüneisen parameters differed by up to 0.15 for lines above 170 cm⁻¹, and mostly by up to 0.4 for those from 90 to 150, and none under 90 was compared. For a line near 90 cm⁻¹ that pressure softens fast, they were −5.9 and −4.4.", "In our tests on 20 non-magnetic metals in r²SCAN, 1.5 times the k-points along each axis changed the highest line's Grüneisen parameter by 3% or less in 18, and by 10 and 14% in the other two.", "The k-points can move a metal's low modes far: in our tests a denser mesh raised one by half in one metal, and made a large imaginary one real in another."], "caution": "Some of these results are doubtful; see the notes after them.", "structure": {"origin_choice": 2, "cell": {"a": 5.922, "b": 9.225, "c": 10.515}, "sites": [["Ca", "8a", 0.125, 0.125, 0.125], ["Rh", "16g", 0.125, 0.125, 0.4946], ["B", "16f", 0.125, 0.4489, 0.125]], "relaxed_in": "r²SCAN", "starting_structure": "a measured one from the Crystallography Open Database"}, "values": {"highest_mode_slope_cm-1_per_GPa": 7.7, "highest_mode_gruneisen_parameter": 1.56, "least_gruneisen_parameter_of_modes_from_50_cm-1": 0.1, "modes": [{"frequency_cm-1": 111, "symmetry": "B1u", "allowed_in": "infrared", "gruneisen_parameter": 2.2, "slope_cm-1_per_GPa": 1.5, "kinetic_energy_and_motion": "Ca 83%, Rh 15%"}, {"frequency_cm-1": 122, "symmetry": "B3u", "allowed_in": "infrared", "gruneisen_parameter": 1.1, "slope_cm-1_per_GPa": 0.9, "kinetic_energy_and_motion": "Rh 76%, Ca 22%"}, {"frequency_cm-1": 138, "symmetry": "B1g", "allowed_in": "Raman", "gruneisen_parameter": 0.1, "slope_cm-1_per_GPa": 0.1, "kinetic_energy_and_motion": "Rh 50%, Ca 44%"}, {"frequency_cm-1": 160, "symmetry": "B2g", "allowed_in": "Raman", "gruneisen_parameter": 0.4, "slope_cm-1_per_GPa": 0.4, "kinetic_energy_and_motion": "Rh 61%, Ca 35%"}, {"frequency_cm-1": 162, "symmetry": "B2u", "allowed_in": "infrared", "gruneisen_parameter": 2.2, "slope_cm-1_per_GPa": 2.2, "kinetic_energy_and_motion": "Ca 61%, Rh 39%"}, {"frequency_cm-1": 163, "symmetry": "B3g", "allowed_in": "Raman", "gruneisen_parameter": 0.2, "slope_cm-1_per_GPa": 0.2, "kinetic_energy_and_motion": "Rh 94%"}, {"frequency_cm-1": 180, "symmetry": "B3g", "allowed_in": "Raman", "gruneisen_parameter": 1.86, "slope_cm-1_per_GPa": 2.1, "kinetic_energy_and_motion": "Ca 97%"}, {"frequency_cm-1": 180, "symmetry": "B1g", "allowed_in": "Raman", "gruneisen_parameter": 1.19, "slope_cm-1_per_GPa": 1.3, "kinetic_energy_and_motion": "Ca 52%, Rh 47%"}, {"frequency_cm-1": 197, "symmetry": "B3u", "allowed_in": "infrared", "gruneisen_parameter": 1.92, "slope_cm-1_per_GPa": 2.4, "kinetic_energy_and_motion": "Ca 63%, Rh 36%"}, {"frequency_cm-1": 211, "symmetry": "B2g", "allowed_in": "Raman", "gruneisen_parameter": 1.29, "slope_cm-1_per_GPa": 1.7, "kinetic_energy_and_motion": "Ca 64%, Rh 34%"}, {"frequency_cm-1": 215, "symmetry": "B2u", "allowed_in": "infrared", "gruneisen_parameter": 1.56, "slope_cm-1_per_GPa": 2.1, "kinetic_energy_and_motion": "Rh 76%, Ca 24%"}, {"frequency_cm-1": 237, "symmetry": "Ag", "allowed_in": "Raman", "gruneisen_parameter": 1.31, "slope_cm-1_per_GPa": 1.9, "kinetic_energy_and_motion": "Rh 97%"}, {"frequency_cm-1": 252, "symmetry": "Au", "allowed_in": "neither Raman nor infrared", "gruneisen_parameter": 1.64, "slope_cm-1_per_GPa": 2.6, "kinetic_energy_and_motion": "Rh 99%"}, {"frequency_cm-1": 266, "symmetry": "B3g", "allowed_in": "Raman", "gruneisen_parameter": 1.38, "slope_cm-1_per_GPa": 2.3, "kinetic_energy_and_motion": "Rh 94%"}, {"frequency_cm-1": 286, "symmetry": "B2g", "allowed_in": "Raman", "gruneisen_parameter": 1.94, "slope_cm-1_per_GPa": 3.4, "kinetic_energy_and_motion": "Rh 96%"}, {"frequency_cm-1": 318, "symmetry": "B3g", "allowed_in": "Raman", "gruneisen_parameter": 0.6, "slope_cm-1_per_GPa": 1.2, "kinetic_energy_and_motion": "B 95%"}, {"frequency_cm-1": 324, "symmetry": "B1g", "allowed_in": "Raman", "gruneisen_parameter": 0.83, "slope_cm-1_per_GPa": 1.7, "kinetic_energy_and_motion": "B 94%"}, {"frequency_cm-1": 348, "symmetry": "B3u", "allowed_in": "infrared", "gruneisen_parameter": 0.56, "slope_cm-1_per_GPa": 1.2, "kinetic_energy_and_motion": "B 93%"}, {"frequency_cm-1": 404, "symmetry": "B1u", "allowed_in": "infrared", "gruneisen_parameter": 0.49, "slope_cm-1_per_GPa": 1.2, "kinetic_energy_and_motion": "B 96%"}, {"frequency_cm-1": 451, "symmetry": "B2g", "allowed_in": "Raman", "gruneisen_parameter": 1.53, "slope_cm-1_per_GPa": 4.3, "kinetic_energy_and_motion": "B 91%; stretches Rh–B"}, {"frequency_cm-1": 487, "symmetry": "B2u", "allowed_in": "infrared", "gruneisen_parameter": 1.38, "slope_cm-1_per_GPa": 4.2, "kinetic_energy_and_motion": "B 92%; stretches Rh–B"}, {"frequency_cm-1": 515, "symmetry": "Ag", "allowed_in": "Raman", "gruneisen_parameter": 1.34, "slope_cm-1_per_GPa": 4.3, "kinetic_energy_and_motion": "B 97%; stretches Rh–B"}, {"frequency_cm-1": 553, "symmetry": "Au", "allowed_in": "neither Raman nor infrared", "gruneisen_parameter": 1.06, "slope_cm-1_per_GPa": 3.6, "kinetic_energy_and_motion": "B 99%; stretches Rh–B"}, {"frequency_cm-1": 646, "symmetry": "B1u", "allowed_in": "infrared", "gruneisen_parameter": 2.23, "slope_cm-1_per_GPa": 8.9, "kinetic_energy_and_motion": "B 94%; stretches Rh–B"}, {"frequency_cm-1": 668, "symmetry": "B3u", "allowed_in": "infrared", "gruneisen_parameter": 2.02, "slope_cm-1_per_GPa": 8.4, "kinetic_energy_and_motion": "B 96%; stretches Rh–B"}, {"frequency_cm-1": 677, "symmetry": "B3g", "allowed_in": "Raman", "gruneisen_parameter": 2.02, "slope_cm-1_per_GPa": 8.5, "kinetic_energy_and_motion": "B 96%; stretches Rh–B"}, {"frequency_cm-1": 795, "symmetry": "B1g", "allowed_in": "Raman", "gruneisen_parameter": 1.56, "slope_cm-1_per_GPa": 7.7, "kinetic_energy_and_motion": "B 99%; stretches Rh–B"}], "bulk_modulus_GPa": 162, "percent_change_of_axes_for_1_percent_of_volume": {"a": 0.4, "b": 0.29, "c": 0.31}}, "ground_state": {"method": "r²SCAN", "program": "dft", "energy_above_hull_meV_per_atom": 0, "magnetic_order": "none"}, "notes_on_the_results": {"notes": ["If it's really a metal, free electrons largely hide the infrared lines.", "A separate calculation of its harmonic spectrum, by frozen waves, found no imaginary mode at its own wavevectors."]}, "run_times": {"this_property": ["r²SCAN relaxation in a fixed cell, 6 runs (10 atoms, 9×9×9 k-mesh): from 6 s (2 steps) to 16 s (4 steps) on 16 vCPUs (AMD EPYC), summing to 66 s.", "r²SCAN DFPT Γ-point phonons with their ground state, 3 runs (10 atoms, 9×9×9 k-mesh): 11 to 14 min each on 16 vCPUs (AMD EPYC), summing to 38 min.", "Together these used 11 vCPU-hours."]}}